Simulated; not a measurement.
{"film": "amorphous In–Zn oxide (In:Zn = 1:1)", "defect": "one H in an oxygen vacancy", "method": "Plane-wave PAW DFT in VASP 6.6.1, with the potentials In_d, Ga_d_GW, Zn, O and H, at 450 eV, in a periodic amorphous cell of about 72 metal atoms, made self-consistent at the one k-point (¼, ¼, ¼). Each run begins with a rough one in PBEsol, which in a charged cell gives a BRMIX warning, as it starts from neutral atoms. Every run is a single point at a structure that r²SCAN relaxed in our DFT code, in a cell that a learned potential had quenched. A defect's structure is a minimum from a search about one site. It needn't be the lowest there, nor its charge the stable one. The cell has one defect for about 100 O, and a uniform background cancels any charge. Its O are matched to the perfect film's by the least movement, which also names any vacant site, and a distance from the defect is from the nearest of that site and its H. r²SCAN and LAK are meta-GGAs, and HSE06 is a screened hybrid. A quadrupole coupling, as NMR sees it, is C_Q = eQV_zz/h, where V_zz is the largest principal value in size of the electric field gradient at the nucleus, with the atoms at rest and no spin. η is that tensor's asymmetry, from 0 to 1, and near 1 the sign of C_Q means little. Q is 2.85783 for ²H, −25.58 for ¹⁷O, 772 for ¹¹⁵In, 107 for ⁷¹Ga and 122 for ⁶⁷Zn, in mb (Pyykkö, Mol. Phys. 116, 1328, 2018), the last good to 8%. The cores are frozen, so their polarisation is left out. The atoms described are any H, any hydroxyl's O, the nearest metal to any H on metal and, where electrons are trapped, the nearby metal or pair of metals whose spheres gain most s electrons in r²SCAN. Beside an H, those must also match the metals that hold the electrons in our DFT code. If that leaves no O or no metal, the most changed one is added, which is that within 4 Å whose 1s level the defect moves most, up or down. In, Ga and Zn count as bonded to O within 2.65, 2.35 and 2.5 Å, and to H within 2.45, 2.2 and 2.25, and H to O within 1.3.", "film's_making": "The film is modelled by 7 cubic, periodic and stoichiometric cells of 162 atoms, with no surface and no hydrogen of their own. A learned potential cooled each from a melt, at 10 K/ps from 1,900 to 700 K, at no pressure. 5 more of this film's cells were dropped for beginning to crystallise. r²SCAN relaxed the cells to zero pressure, though a cube keeps a shear stress of about 1 GPa, and aged them: it put a vacancy (neutral, and +2) or a proton at each O, or a hydride beside each metal atom, relaxed, undid that and relaxed again, and kept any form that was over 0.04 eV lower with no O–O or metal–metal bond. A wider search can still find lower ones. A sputtered or ALD film isn't made so, and its structure may differ.", "known_errors": "Against PySCF's r²SCAN with all electrons in 11 small molecules, the gradients at In, Ga and Zn were on average 10 to 12% too small with the usual potentials, and 2 to 4% with semicore ones, which free the next s and p shells. With either they were about 4% too small at O, and 3% too large at H. In four cells of amorphous InGaZnO₄, semicore potentials raised In's by 10%, Ga's by 9% and Zn's by 4%. No value here is corrected for that. In five defects' cells with the usual potentials, a cutoff of 600 eV or four k-points moved an element's in r²SCAN by under 1% on average. No larger cell was tried, and no second code has repeated a film.", "lab_check": "Against seven measured couplings of Zn, Ga and O in crystalline oxides and hydroxides, r²SCAN's median miss was 20%, which misses our bar of 15%, LAK's 20% and HSE06's 18%. r²SCAN's were 20 to 26% too small at three Ga, 43% at the one Zn, and up to 17% too large at three O. With semicore potentials, which we tried afterwards, its median miss was 18%. We found none at In or H, or in a film.", "series": "Quadrupole couplings: single H atoms in oxygen vacancies in amorphous In–Zn oxide (In:Zn = 1:1)", "cell": {"name": "cell 6, site 148", "atoms_with_no_defect": "In36 Zn36 O90", "side_Å": 12.78, "film's_density_g/cm³": 6.32}, "charge": "+1", "hydrogen_is": "H on metal", "metals_about_the_vacant_site_in_the_perfect_film": "In2Zn2", "atoms_within_4_Å_of_the_defect_or_described_below,_by_their_numbers_in_this_cell,_xyz_in_Å": "the vacant site: 0.02 -0.18 0.45; H 161: 0.00 0.00 0.00; Zn 40: -1.57 0.56 -0.39; In 5: 1.57 1.17 0.34; In 32: 0.31 -1.96 -0.76; Zn 43: -0.02 -1.05 2.59; O 98: 1.26 0.55 2.37; O 105: -0.16 -2.51 1.33; O 80: 2.45 -1.47 -0.61; O 156: -1.59 1.20 -2.14; O 73: 1.56 1.84 -1.68; O 85: -1.63 2.32 0.80; O 107: -2.92 -0.37 0.66; O 78: 0.50 -1.18 -2.68; Zn 39: -2.15 -2.23 0.99; O 130: -1.83 -2.30 -0.98; O 114: -1.46 0.16 3.27; In 9: 0.42 0.91 -3.17; Zn 69: -0.04 1.49 3.60; O 153: 1.37 3.19 0.82; In 3: -2.94 1.19 2.07; O 133: 3.64 1.18 -0.05", "nuclei": [{"nucleus": "²H of atom 161", "is": "an H on metal", "neighbours_(and_how_many_O_each_metal_has)": "Zn at 1.71 Å (3 O), In at 1.99 Å (4 O), In at 2.13 Å (5 O); nearest O at 2.74 and 2.84 Å", "C_Q_MHz": {"r²SCAN": -0.04, "LAK": -0.041, "HSE06": -0.042}, "η": {"r²SCAN": 0.86, "LAK": 0.85, "HSE06": 0.87}}, {"nucleus": "¹⁷O of atom 105", "is": "the most changed O within 4 Å", "neighbours_(and_how_many_O_each_metal_has)": "Zn at 1.93 Å (4 O), Zn at 2.04 Å (4 O), In at 2.20 Å (5 O), In at 2.43 Å (6 O)", "from_the_defect_Å": 2.5, "in_the_perfect_film": "Zn at 2.00 Å (4 O), Zn at 2.06 Å (4 O), In at 2.24 Å (6 O), In at 2.29 Å (6 O)", "moved_from_there_Å": 0.22, "in_the_perfect_film_in_r²SCAN": {"C_Q_MHz": -2.88, "η": 0.62}, "C_Q_MHz": {"r²SCAN": -2.4, "LAK": -2.27, "HSE06": -2.49}, "η": {"r²SCAN": 0.41, "LAK": 0.35, "HSE06": 0.48}}, {"nucleus": "⁶⁷Zn of atom 40", "is": "the nearest metal to an H on metal", "neighbours": "O at 1.87, 1.95 and 2.12 Å; H at 1.71 Å; nearest metal In at 2.88 Å", "from_the_defect_Å": 1.71, "in_the_perfect_film": "O at 1.87, 1.95, 1.97 and 2.19 Å; nearest metal In at 2.86 Å", "moved_from_there_Å": 0.06, "in_the_perfect_film_in_r²SCAN": {"C_Q_MHz": 27.7, "η": 0.84}, "C_Q_MHz": {"r²SCAN": -26.3, "LAK": -26.5, "HSE06": -27.5}, "η": {"r²SCAN": 0.57, "LAK": 0.6, "HSE06": 0.56}}], "other_atoms_within_4_Å": {"columns": "the atom (and its neighbours), its distance from the defect in Å, C_Q in MHz in the perfect film in r²SCAN, the same here in r²SCAN, LAK and HSE06, and η here in r²SCAN", "rows": ["In 5 (4 O and 1 H, was 5 O) 1.99 -167 -151 -151 -164 0.34", "In 32 (5 O and 1 H, was 6 O) 2.13 96 145 143 154 0.90", "Zn 43 (4 O) 2.32 24.9 -17.7 -18.2 -18.6 0.69", "O 98 (InZn3, was In2Zn2) 2.40 -1.43 -2.59 -2.37 -2.78 0.12", "O 80 (In3Zn) 2.92 -1.56 -1.86 -1.63 -2.07 0.42", "O 156 (In2Zn) 2.92 4.28 4.06 3.78 4.31 0.14", "O 73 (In3) 2.94 2.30 2.37 2.17 2.52 0.24", "O 85 (In3Zn) 2.94 -3.57 -3.56 -3.39 -3.64 0.84", "O 107 (In2Zn2) 2.96 3.25 3.38 -3.18 3.53 0.95", "O 78 (In2Zn2) 2.97 -1.50 -1.71 -1.57 -1.89 0.61", "Zn 39 (4 O) 3.05 31.2 27.8 28.4 28.1 0.63", "O 130 (In2Zn2) 3.10 1.58 1.79 1.69 1.92 0.74", "O 114 (InZn3) 3.21 2.81 2.86 2.68 2.95 0.40", "In 9 (6 O) 3.33 242 241 240 252 0.24", "Zn 69 (4 O) 3.57 19.2 21.2 21.6 21.4 0.30", "O 153 (In2Zn) 3.57 4.03 4.81 4.57 5.01 0.56", "In 3 (6 O) 3.64 144 145 144 152 0.54", "O 133 (In4) 3.83 1.94 2.05 1.94 2.14 0.73"]}, "run_times": ["r²SCAN ground state, with core levels and field gradients, in VASP, 2 runs (162 atoms): 517 to 786 s each on 16 vCPUs (Intel Xeon).", "LAK ground state, with core levels and field gradients, in VASP (162 atoms): 814 s on 16 vCPUs (AMD EPYC).", "HSE06 ground state, with core levels and field gradients, in VASP (162 atoms): 3,739 s on 16 vCPUs (AMD EPYC)."]}